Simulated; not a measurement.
{"formula": "Rb3Ta2AsS11", "space_group": "Cc", "property": "the band gap as a Kohn–Sham gap plus an explicit derivative discontinuity", "method": {"name": "the GLLB-SC potential, starting from the crystal as relaxed in r²SCAN+rVV10", "program": "GPAW 26.7.0", "run_in": "GLLB-SC", "in_general": "Kuisma and colleagues' potential (2010) models exact exchange, and jumps when an electron is added. It runs self-consistently on the ground state's structure, in any antiferromagnetic order, without spin–orbit coupling. Against measured gaps (Tran and Blaha's list, 2017), at measured cells, ours err by 0.35 eV without bias for 29 common s–p semiconductors. They average 0.8 eV too high for 19 wide-gap insulators, and 0.9 too low for four copper(I) compounds. GPAW gives the levels and the discontinuity, and our own scripts find the band edges. Any check in JDFTx uses pseudopotentials from an atomic solver of our own, since it can't read GPAW's files."}, "values": {"band_gap_in_GLLB-SC_in_eV": 3.17, "excess_of_the_least_direct_gap_over_the_band_gap_in_GLLB-SC_in_eV": 0.06}, "structure": {"cell": {"a": 14.492, "b": 12.793, "c": 9.602, "beta": 99.45}, "sites": [["Rb", "4a", 0, 0.0655, 0], ["Rb", "4a", 0.1175, 0.4188, 0.7573], ["Rb", "4a", 0.2478, 0.0782, 0.6701], ["Ta", "4a", 0.1998, 0.2303, 0.2773], ["Ta", "4a", 0.3851, 0.2928, 0.091], ["As", "4a", 0.4656, 0.1568, 0.8296], ["S", "4a", 0.0317, 0.1672, 0.681], ["S", "4a", 0.0959, 0.3047, 0.074], ["S", "4a", 0.1177, 0.3424, 0.4293], ["S", "4a", 0.1328, 0.0826, 0.3308], ["S", "4a", 0.202, 0.2085, 0.0217], ["S", "4a", 0.2986, 0.4566, 0.0359], ["S", "4a", 0.3052, 0.4057, 0.2415], ["S", "4a", 0.332, 0.2509, 0.473], ["S", "4a", 0.3658, 0.1673, 0.3024], ["S", "4a", 0.3997, 0.3151, 0.8379], ["S", "4a", 0.4012, 0.1032, 0.0196]], "relaxed_in": "r²SCAN+rVV10", "starting_structure": "a measured one from the Crystallography Open Database"}, "notes_on_the_results": {"notes": ["Band gap in GLLB-SC, by GPAW, on the structure that r²SCAN+rVV10 gave: 3.17 eV, indirect, from Γ to a point near k = (0.82, 0, −0.58). The least direct gap is 3.23 eV, at a point near k = (0.66, 0.03, 0.38). Here k is in the reciprocal axes of the conventional cell.", "The Kohn–Sham levels lie 2.25 eV apart, and the derivative discontinuity raises the empty ones by 0.93 eV.", "Band gap in r²SCAN+rVV10 itself, by our DFT code in the ground state: 2.10 eV, indirect, from Γ to a point near k = (0.85, 0, −0.58)."]}, "run_times": {"this_calculation": ["GPAW, GLLB-SC ground state and band-edge search (34 atoms, 12 k-points): 1.8 h on 16 vCPUs (AMD EPYC)."]}}